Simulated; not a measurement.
{"material": "amorphous As₁₅Ge₁₃Se₇₂", "family": "infrared chalcogenide glasses", "design": {"base": "Se", "second": "As", "second_percent": 15, "third": "Ge", "third_percent": 13, "fourth": null, "fourth_percent": 0}, "nominal_atomic_percent": {"As": 15.0, "Ge": 13.0, "Se": 72.0}, "method": "One cell of this glass, which learned potentials quenched from the melt and DFT then relaxed. One cell's values scatter about the glass's. The melts were cooled under a load, which was chosen to bring six trial glasses near their measured densities. So fast a quench leaves more disorder than a real glass has, and the composition may really crystallise or unmix. VASP then calculated the cells in r²SCAN+rVV10 at one k-point, without spin. A cell counts as relaxed if no force is over 0.15 eV/Å. A learned potential proposes how the ions follow a strain or a field, and directions in which it slides are pinned. That can leave one cell's modulus a fifth too high. The moduli are Voigt's averages, an upper bound. Neighbours are counted within 0.4 Å of the sum of their covalent radii but not across four-membered rings, and their means are over the atoms. The mean bond length averages each kind of bond's median. The formation energy is from the elements' crystals and molecules, whose runs had their own cutoff and k-meshes, with no correction. The electrons' responses are plain r²SCAN's. The spectrum is of independent electrons on a finer mesh, with the empty bands raised by HSE06's shift. Tauc's line is fitted where α is 100,000 to 400,000 per cm. The index is at 1550 nm, from that spectrum alone. The index leaves out the defects' absorption, below the Tauc gap or under 0.25 eV in r²SCAN. A nearly gapless cell's index can be a fifth from the others'.", "check_against_measurements": {"summary": "Against measurements on chalcogenide films and glasses, this method's mean error, and its root-mean-square error in a change, were: density 3% low and 4% (32 cases, and 1 with no value); Young's modulus 14% low and 20% (32 cases); index 7% high and 11% (18 cases); dielectric constant κ 4% high and 24% (8 cases, and 2 with no value); Tauc gap 22% low and 29% (27 cases). Over amorphous materials of all sorts, they were 1% high and 2% for 50 bond lengths, and 1% high and 13% for 53 coordination numbers. Between like materials the Tauc gap did no better than predicting no change. There were too few cases to judge dielectric constant κ. No formation energy or thermal conductivity was compared.", "properties": {"density": {"bar": "met", "least_change_taken_as_resolved": "10%"}, "Young's modulus": {"bar": "missed, with an error in a change of 20%, against a bar of 13% and 44% for predicting no change", "least_change_taken_as_resolved": "22%"}, "refractive index": {"bar": "missed, with an error in a change of 11%, against a bar of 3.5% and 22% for predicting no change", "least_change_taken_as_resolved": "13%"}, "mean bond length": {"bar": "missed, with an error in a change of 2.7% among films, against a bar of 2% and 22% for predicting no change", "least_change_taken_as_resolved": "4%"}, "mean coordination number": {"bar": "missed, with an error in a change of 13% (15% among films), against a bar of 10% and 69% for predicting no change", "least_change_taken_as_resolved": "17%"}}, "failed": {"Tauc gap, between like materials": "an error in a change of 29%, against a bar of 9% and 24% for predicting no change"}}, "atoms_in_the_cell": {"As": 14, "Ge": 13, "Se": 70}, "density_g_per_cm3": 4.14, "youngs_modulus_gpa": 11.381, "mean_coordination": 2.412, "mean_bond_length_angstrom": 2.392, "formation_energy_ev_per_atom": -0.081, "static_dielectric_constant": 8.481, "refractive_index": 2.543, "tauc_gap_ev": 1.847, "bulk_modulus_gpa": 9.947, "shear_modulus_gpa": 4.346, "electronic_dielectric_constant": 6.272, "hse06_gap_between_levels_at_gamma_ev": 1.924, "failures": [], "structure_from_the_learned_potential": {"cubic_cell_side_angstrom": 14.401, "positions_angstrom": {"As": [[10.91, 0.814, 7.782], [8.849, 10.301, 10.009], [12.682, 0.301, 2.879], [2.17, 14.304, 3.581], [3.95, 4.754, 10.702], [5.74, 4.812, 6.263], [9.434, 5.582, 0.115], [5.673, 9.109, 0.455], [11.701, 4.595, 11.72], [7.493, 14.16, 2.532], [14.331, 10.892, 13.419], [13.287, 7.853, 13.303], [3.573, 12.773, 8.266], [8.403, 9.862, 2.749]], "Ge": [[11.884, 4.748, 2.49], [3.803, 13.514, 0.033], [12.321, 4.741, 8.637], [5.363, 9.794, 8.301], [13.073, 4.575, 5.641], [1.872, 9.506, 7.542], [7.481, 2.277, 4.425], [10.006, 9.678, 6.989], [13.312, 8.939, 7.221], [6.939, 8.695, 5.214], [9.638, 14.016, 10.986], [5.859, 1.494, 12.501], [5.679, 6.002, 12.921]], "Se": [[1.967, 2.433, 10.395], [0.954, 0.513, 9.33], [0.195, 5.985, 4.424], [9.357, 0.815, 13.055], [9.484, 12.719, 2.839], [5.0, 8.236, 6.494], [2.339, 14.007, 12.606], [6.396, 4.912, 10.938], [8.824, 3.345, 6.09], [11.251, 8.986, 12.65], [5.549, 4.436, 0.319], [12.009, 14.146, 10.847], [10.372, 6.408, 3.19], [2.699, 10.188, 5.438], [7.336, 10.784, 0.781], [12.087, 13.306, 8.674], [11.538, 5.969, 6.789], [12.812, 14.101, 5.216], [7.002, 7.749, 3.064], [3.543, 6.043, 8.721], [7.986, 2.6, 12.362], [12.662, 8.798, 4.949], [11.239, 10.651, 5.217], [3.325, 11.201, 0.523], [11.467, 8.887, 8.697], [0.041, 10.963, 7.894], [3.557, 4.306, 7.138], [0.684, 7.415, 7.613], [10.734, 12.483, 0.808], [8.709, 7.76, 6.487], [7.2, 10.936, 4.576], [5.66, 11.963, 7.399], [3.866, 0.482, 1.972], [8.462, 1.975, 2.298], [8.784, 0.474, 8.921], [0.422, 9.074, 11.894], [1.527, 0.844, 7.113], [0.778, 11.656, 5.101], [8.777, 11.451, 7.918], [13.86, 9.29, 0.758], [13.983, 3.463, 7.511], [10.66, 3.55, 9.801], [12.073, 11.221, 12.62], [0.408, 1.4, 2.836], [9.85, 6.095, 12.197], [0.299, 3.306, 11.79], [6.996, 3.218, 7.578], [11.164, 3.851, 0.451], [4.5, 10.269, 13.087], [3.285, 9.642, 9.445], [5.395, 0.984, 10.22], [3.509, 6.616, 12.17], [11.823, 3.141, 4.23], [8.393, 12.071, 11.574], [12.892, 12.47, 1.835], [10.477, 14.061, 5.697], [0.606, 2.451, 13.984], [7.054, 14.392, 4.924], [4.215, 2.938, 13.525], [4.484, 13.221, 10.515], [14.159, 5.326, 2.194], [10.567, 7.505, 1.089], [5.457, 3.519, 4.243], [6.734, 9.075, 10.082], [0.354, 0.13, 13.782], [13.133, 6.077, 10.409], [7.147, 7.766, 13.453], [1.366, 12.177, 2.837], [3.861, 0.413, 7.071], [6.061, 13.834, 13.708]]}}, "structure_relaxed_by_dft": {"cubic_cell_side_angstrom": 14.449, "positions_angstrom": {"As": [[11.003, 0.895, 7.683], [8.982, 10.435, 9.96], [12.854, 0.48, 2.899], [2.333, 0.002, 3.715], [4.031, 4.264, 10.468], [5.813, 4.776, 6.096], [9.327, 5.695, 0.128], [5.531, 9.073, 0.498], [11.422, 4.677, 11.708], [7.535, 14.055, 2.665], [14.303, 10.86, 13.299], [13.119, 7.866, 13.372], [3.676, 12.824, 8.379], [8.399, 9.853, 2.691]], "Ge": [[11.83, 4.859, 2.47], [4.027, 13.626, 0.161], [12.366, 4.826, 8.631], [5.483, 9.904, 8.353], [13.113, 4.602, 5.611], [1.946, 9.556, 7.71], [7.657, 2.275, 4.367], [10.129, 9.776, 6.926], [13.45, 9.017, 7.294], [6.97, 8.756, 5.228], [9.759, 14.136, 10.893], [6.026, 1.372, 12.574], [5.474, 5.845, 12.806]], "Se": [[1.004, 3.049, 10.642], [1.184, 0.757, 9.895], [0.232, 5.906, 4.35], [9.523, 0.852, 12.994], [9.522, 12.543, 2.849], [5.09, 8.294, 6.604], [2.576, 14.096, 12.752], [6.418, 4.838, 10.885], [8.907, 3.425, 6.075], [11.147, 9.078, 12.599], [5.401, 4.308, 0.183], [12.142, 14.261, 10.728], [10.384, 6.578, 3.169], [2.807, 10.298, 5.627], [7.332, 10.639, 0.678], [12.245, 13.458, 8.539], [11.695, 6.11, 6.767], [12.94, 14.282, 5.212], [6.991, 7.735, 3.111], [3.485, 5.694, 8.599], [8.067, 2.616, 12.366], [12.893, 8.941, 4.984], [11.454, 10.787, 5.229], [3.368, 11.387, 0.731], [11.531, 8.967, 8.682], [0.109, 11.004, 8.098], [3.565, 4.243, 6.753], [0.747, 7.462, 7.725], [10.846, 12.776, 0.878], [8.809, 7.866, 6.45], [7.215, 10.994, 4.522], [5.782, 12.085, 7.467], [4.008, 0.597, 2.076], [8.582, 1.751, 2.24], [8.87, 0.51, 8.839], [0.348, 8.901, 11.976], [1.468, 0.699, 7.607], [0.907, 11.829, 5.299], [8.912, 11.565, 7.848], [13.684, 9.42, 0.691], [14.023, 3.512, 7.518], [10.572, 3.683, 9.667], [12.091, 11.252, 12.39], [0.578, 1.532, 2.974], [9.583, 6.186, 12.213], [13.802, 2.73, 12.247], [7.001, 3.147, 7.444], [11.11, 3.984, 0.408], [4.301, 10.324, 13.279], [3.439, 9.649, 9.552], [5.812, 0.713, 10.292], [3.271, 6.067, 11.908], [11.754, 3.238, 4.213], [8.478, 12.219, 11.497], [12.972, 12.673, 1.885], [10.573, 14.171, 5.59], [0.317, 2.166, 14.33], [7.183, 0.053, 5.056], [4.192, 2.692, 13.439], [4.649, 13.146, 10.628], [14.119, 5.346, 2.123], [10.486, 7.636, 1.026], [5.654, 3.527, 4.023], [6.879, 9.201, 10.106], [0.604, 14.297, 14.063], [13.056, 6.066, 10.526], [6.83, 7.696, 13.414], [1.429, 12.352, 3.039], [3.814, 0.534, 7.374], [6.313, 13.826, 13.876]]}}, "run_times": ["melt and quench on a learned NEP in LAMMPS, and an anneal on PET-MAD-S 1.6, 6 runs (97 to 103 atoms): 1,131 to 1,295 s each on 4 vCPUs (AMD EPYC).", "r²SCAN+rVV10 relaxation in VASP, 6 runs (97 to 103 atoms): 357 to 1,178 s each on 16 vCPUs (AMD EPYC, Intel Xeon).", "r²SCAN response to a field in VASP, 4 runs (97 to 103 atoms): 1,374 to 2,549 s each on 16 vCPUs (AMD EPYC).", "r²SCAN+rVV10 force constants in VASP, 4 runs (97 to 103 atoms): 821 to 908 s each on 16 vCPUs (AMD EPYC, Intel Xeon).", "r²SCAN+rVV10 elastic constants in VASP, 6 runs (97 to 103 atoms): 973 to 1,390 s each on 16 vCPUs (AMD EPYC, Intel Xeon).", "HSE06 levels in VASP, 4 runs (97 to 103 atoms): 171 to 252 s each on 16 vCPUs (AMD EPYC).", "r²SCAN optical spectrum in VASP, 4 runs (97 to 103 atoms): 403 to 801 s each on 16 vCPUs (AMD EPYC, Intel Xeon)."]}